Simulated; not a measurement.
{"formula": "Sc3CoIn2", "space_group": "P4/mmm", "property": "surface energy and work function", "of": {"face": "(1 0 1)", "termination": "Sc, with In at 0.16 Å beneath it as cut"}, "method": {"name": "r²SCAN on a slab", "program": "dft", "known_error": "In our r²SCAN tests on four faces of Fe and Ni, work functions were 0.25 to 1.0 eV too low, and Fe's mean surface energy matched measurement; other magnets' are untested."}, "notes": ["The slab was started in the crystal's magnetic order, and no other was tried at the face.", "The surface stress is rough: in our test on one face of a metal, it went from 0.8 to 1.9 N/m with the mesh and the thickness.", "The moments are sizes, for each element's outermost atoms, however deep those lie. Each is within a sphere whose radius is about 0.4 of its atom's shortest bond, so a change in that bond at the face changes the value by that alone.", "The cut breaks 20.9 Sc–In (3.09 to 3.10 Å), 10.4 Sc–Co (2.76 Å), 10.4 Sc–Sc (2.98 to 3.29 Å) and 5.2 In–In (3.29 Å) bonds per nm², for the two new faces together.", "The slab is bare and stoichiometric. A learned potential (PET-OMat) chose its cut and starting positions, from which r²SCAN relaxed it, with its middle held. A reconstruction may have been missed, and no other thickness was tried.", "The remaining notes are on the crystal's structure and ground state.", "r²SCAN puts the magnetic metals Cr, Fe and Co too low in energy beside many of their compounds, so one that has been made can seem unstable, most of all where that element is among its competing phases.", "r²SCAN can give a metal moments that are too large, or that the real one lacks, and can choose the wrong order."], "structure": {"cell": {"a": 3.292, "c": 11.169}, "sites": [["Sc", "1a", 0, 0, 0], ["Sc", "2g", 0, 0, 0.3664], ["Co", "1d", 0.5, 0.5, 0.5], ["In", "2h", 0.5, 0.5, 0.183]], "relaxed_in": "r²SCAN", "starting_structure": "a guess, made by putting other elements into another crystal's structure, and relaxing or resizing it with learned potentials", "slab": {"atoms": 48, "thickness_A": 12.6, "surface_cell": {"a": 3.29, "b": 23.29, "gamma": 90.0}}}, "values": {"surface_energy_J_per_m2": 1.54, "work_function_eV": 3.36, "tensile_surface_stress_averaged_over_directions_N_per_m": 1.3, "outer_atoms_move_out_from_slab_middle_A": {"Sc": -0.12}, "moment_within_spheres_of_topmost_atoms_μB": {"Sc": 0.23, "Co": 1.09}, "their_moment_within_spheres_in_the_crystal_μB": {"Sc": 0.12, "Co": 1.6}}, "ground_state": {"method": "r²SCAN", "program": "dft", "energy_above_hull_meV_per_atom": 1, "magnetic_order": "ferrimagnetic"}, "run_times": {"this_property": ["The learned potential PET-OMat, first guess at the structure, which DFT may not use (12 atoms): 9 s on 4 vCPUs (AMD EPYC).", "The learned potential PET-OMat, screening and relaxations of candidate slabs, 3 runs (at most 96 atoms): from 37 s (1 face) to 4.5 min (13 faces) on 16 vCPUs, summing to 6.0 min.", "r²SCAN relaxation in a fixed cell, 4 runs (spin-polarised, cell with vacuum): from 76 s (12 atoms, 121 k-points, 4 steps) to 31 min (48 atoms, 22 k-points, 6 steps) on 16 vCPUs, summing to 46 min.", "r²SCAN single point, 7 runs (spin-polarised): from 42 s (12 atoms, 867 k-points) to 11 min (48 atoms, 51 k-points, cell with vacuum) on 16 vCPUs (Intel Xeon), summing to 37 min.", "Together these used 24 vCPU-hours.", "These runs were for 4 cuts of its faces together."]}}